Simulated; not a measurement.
{"formula": "LiBiCu2O4", "space_group": "P4/nmm", "property": "band gap", "method": {"name": "HSE06, without phonons or spin–orbit coupling, but for the values that name the coupling", "program": "dft", "known_error": "In our tests on nine magnetic oxides of copper, HSE06's gap was always wider than the measured one, by 1.4 eV on average."}, "notes": ["HSE06's band edges were sought on its k-mesh, at points where the ground state's bands lie at or near their edges, and where its own levels pointed to a narrower gap. So a place that symmetry doesn't fix is usually taken from those bands, and is only rough.", "Excitations within a partly filled d shell can absorb light far below this gap.", "That is with the moments along c, and is only an estimate, since a magnet's band edges may be other states in the two methods.", "Coordinates of k are in the reciprocal axes of the conventional cell.", "The remaining notes are on the crystal's structure and ground state.", "r²SCAN binds monovalent Cu in oxides too weakly against divalent Cu and the metal, by about 0.1 eV for each Cu atom in our test against measurement. So it makes Cu₂O unstable against CuO and Cu, though the real one is stable.", "r²SCAN can choose the wrong magnetic order, or give one to a crystal that really has none."], "caution": "The crystal's structure or ground state is in some doubt; see the notes after the results.", "structure": {"origin_choice": 2, "cell": {"a": 6.765, "c": 4.356}, "sites": [["Li", "2a", 0.75, 0.25, 0], ["Bi", "2c", 0.25, 0.25, 0.0256], ["Cu", "4e", 0, 0, 0.5], ["O", "8i", 0.25, 0.524, 0.2839]], "relaxed_in": "r²SCAN", "starting_structure": "a calculated one from the Materials Project"}, "values": {"band_gap_eV": 2.9, "gap_type": "indirect", "valence_top_at": "R", "conduction_bottom_at": "near k = (0.27, 0.01, 0.19)", "least_direct_gap_eV": 3.06, "least_direct_gap_at": "near k = (0.4, 0, 0.3)", "band_gap_with_spin_orbit_eV": 2.88, "sizes_of_the_largest_moments_within_atomic_spheres_μB": {"Cu": 0.7, "O": 0.12}}, "ground_state": {"method": "r²SCAN", "program": "dft", "energy_above_hull_meV_per_atom": 8, "band_gap_eV": 0.79, "band_gap_with_spin_orbit_eV": 0.78, "magnetic_order": "antiferromagnetic"}, "notes_on_the_results": {"notes": ["The gap with spin–orbit coupling is HSE06's, less the 0.02 eV that the coupling takes from the gap in r²SCAN on this structure.", "The coupling changes the ground state's gap by at most a third, and on average narrows its direct gaps by under a third of the least one, so the bands are taken not to be inverted by it.", "The remaining notes are on the crystal's structure and ground state.", "In its magnetic order, a distortion strains the crystal by up to 2.6% and shifts atoms by up to 0.08 Å, which is averaged out in the structure that is given."]}, "run_times": {"this_property": ["HSE06 single point with band energies (16 atoms, 54 k-points, bands at 9 k-points, spin-polarised): 58 s on 16 vCPUs (Intel Xeon)."]}}